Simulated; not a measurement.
{"formula": "Ti3PdAu", "space_group": "I4mm", "property": "orbital make-up of the electronic states", "method": {"name": "r²SCAN, with Löwdin's projections of the states", "program": "our DFT code", "known_error": "In our tests on 61 crystals, our DFT code and VASP agreed within 0.05 eV on a centre and 1 point on a share nine times in ten, but another choice of orbitals often changes a share by 10 to 60% of itself, and typically moves a centre by 0.1 eV, or by 0.3 for an early metal's d and 0.7 for a metal's p."}, "notes": ["Our DFT code projects the states on free atoms' orbitals, made orthogonal by Löwdin's method, and our own script averages over energy, so counts and shares are approximate.", "A shell's centre is the mean energy of the middle 80% of its filled states, over all its element's atoms, and its marks are the means around their 10% and 90% points. Its count includes its share of the bonds, so a formally empty shell has one too.", "Energies are from the Fermi level, and states are counted down to −12 eV, or −17 for Ti 3d. A shell may have gaps between its marks, so its centre is a mean and needn't be a level. Weight in a distant band can pull a mark far out, and the centre too.", "Densities of states are of both spins, and are converged to about 5%, except beside narrow peaks and in dips. Those at the Fermi level are averaged over about 0.1 eV, so beside a steep edge they take in its tail.", "The rest of the states lies in shells that aren't named, such as most elements' outer s, or in no orbital, as between the atoms. Most metals' empty p shells aren't projected on, so their neighbours' counts and shares take in part of that weight.", "These states are calculated without spin–orbit coupling, which would split Au 5d.", "The remaining notes are on the crystal's structure and ground state.", "r²SCAN can give a metal moments that are too large, or that the real one lacks, and can choose the wrong order."], "values": {"filled_shells": {"Ti 3d": {"electrons_per_atom": 2.9, "centre_eV": -1.3, "lower_mark_eV": -4.1, "upper_mark_eV": -0.3}, "Pd 4d": {"electrons_per_atom": 9.3, "centre_eV": -3.38, "lower_mark_eV": -5.2, "upper_mark_eV": -2.1}, "Au 5d": {"electrons_per_atom": 9.6, "centre_eV": -5.21, "lower_mark_eV": -6.1, "upper_mark_eV": -3.1}}, "states_at_the_fermi_level_per_eV_per_atom": 0.57, "mean_states_per_eV_per_atom_in_ranges_from_the_fermi_level": {"−1.5 to 0 eV": 1.04, "−0.3 to 0 eV": 0.8, "0 to 0.3 eV": 0.52, "0 to 1.5 eV": 0.82}, "shares_at_the_fermi_level_percent": {"Ti 3d": 63, "Pd 4d": 4, "Au 5d": 2, "the rest": 31}, "states_at_the_fermi_level_per_eV_per_atom_of_its_element": {"Ti 3d": 0.59, "Pd 4d": 0.12, "Au 5d": 0.051}}, "structure": {"cell": {"a": 3.309, "c": 15.207}, "sites": [["Ti", "2a", 0, 0, 0], ["Ti", "2a", 0, 0, 0.2153], ["Ti", "2a", 0, 0, 0.6045], ["Pd", "2a", 0, 0, 0.7972], ["Au", "2a", 0, 0, 0.4084]], "relaxed_in": "r²SCAN", "starting_structure": "a calculated one from the Open Quantum Materials Database"}, "ground_state": {"method": "r²SCAN", "program": "our DFT code", "energy_above_hull_meV_per_atom": 72, "magnetic_order": "antiferromagnetic"}, "notes_on_the_results": {"notes": ["Within 1.5 eV of the Fermi level the density of states, per eV and atom and averaged over about 0.1 eV, is highest (1.48) at −0.70 eV. It stays above half of that from −1.23 to −0.12 eV. Within 1.5 eV of the Fermi level it is lowest (0.52) at +0.20 eV."]}, "run_times": {"this_property": ["Our DFT code, r²SCAN single point with density of states (20 atoms, 180 k-points, 900-point k-mesh for the density of states, spin-polarised): 4.5 min on 16 vCPUs (AMD EPYC)."]}}